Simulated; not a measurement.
{"formula": "Hg0.25Mn0.75Se", "space_group": "F-43m", "property": "random alloy", "of": {"alloy": "Hg1-xMnxSe", "x": 0.75}, "method": {"name": "r²SCAN+rVV10 on a special quasirandom cell of 64 atoms, at 0 K and without the entropy of mixing; the gap is HSE06's without spin–orbit coupling, from that cell's highest filled level to its lowest empty one", "program": "The DFT code, and icet 4.0 for the arrangement", "known_error": "In our tests on eight chalcogenides of divalent manganese, HSE06 missed the measured gap by 0.3 eV on average, and was about 1 eV too narrow in the one oxide."}, "notes": ["The gap is that of one small arrangement, whose outermost levels may lie on a few atoms, so it can differ in a larger cell.", "The cell's spins were started in the antiferromagnetic order that was found for MnSe. No other start was tried, so a lower state may exist, and a real alloy's spins may be disordered. The mixing energy is taken from each end member's own lowest state, which for HgSe has no moments.", "Without a U, r²SCAN's gap in a compound with moments on an open d shell can be several times too narrow, or missing.", "r²SCAN+rVV10 can choose the wrong magnetic order for an end member, or give one to a crystal that really has none.", "Spin–orbit coupling is left out, which may narrow the gap.", "The distances are means over each shared site's 4 nearest atoms."], "values": {"band_gap_eV": 2.04, "mixing_energy_meV_per_atom": 7.1, "interaction_parameter_eV_per_shared_site": 0.076, "formation_energy_eV_per_atom": -0.73, "net_spin_moment_μB_per_atom": 0.0, "mean_sizes_of_spin_moments_in_atomic_spheres_μB": {"Mn": 4.23}, "density_g_per_cm3": 5.53, "volume_Å3_per_atom": 25.59, "volume_above_vegards_law_percent": 0.0, "mean_nearest_neighbour_distances_Å": {"Hg–Se": 2.66, "Mn–Se": 2.52}}, "structure": {"cell": {"a": 5.894}, "sites": [[{"Hg": 0.25, "Mn": 0.75}, "4a", 0, 0, 0], ["Se", "4c", 0.25, 0.25, 0.25]], "relaxed_in": "r²SCAN+rVV10", "starting_structure": "one between the relaxed HgSe and MnSe, both begun in the structure of HgSe, which is a measured one from the Crystallography Open Database"}, "ground_state": {"method": "r²SCAN+rVV10", "program": "dft", "energy_above_hull_meV_per_atom": 31}, "notes_on_the_results": {"notes": ["Among measured and predicted phases the hull is of MnSe (P6_3/mmc) and HgSe (P3_221), and lies 24 meV per atom below the end members in this structure, from which the mixing energy is taken.", "The search for the arrangement kept half of the Mn atoms on the sites of each direction of spin, as a random alloy has them on average.", "The structure is the supercell's average, in HgSe's symmetry, and the atoms lie up to 0.18 Å from its sites. A learned potential took the relaxation's first steps, and DFT finished it.", "The formation energy is relative to antiferromagnetic δ-Mn (lower in r²SCAN+rVV10 than its usual form), solid Hg and trigonal Se.", "The HgSe on the hull lies 24 meV per atom below its usual form, which is in space group F-43m (COD 9000047)."]}, "run_times": {"this_property": ["The learned potential PET-MAD, first guess at the structure, which DFT may not use (2 atoms): 10 s on 4 vCPUs (Intel Xeon).", "r²SCAN+rVV10 single point, 4 runs (2 atoms): from 5 s (6×6×6 k-mesh, spin-polarised) to 7 s (1,024 k-points, spin-polarised, light settings) on 4 vCPUs (AMD EPYC), summing to 22 s.", "r²SCAN+rVV10 single point (64 atoms, 54 k-points, spin-polarised): 15 min on 16 vCPUs (Intel Xeon).", "r²SCAN+rVV10 relaxation, 2 runs (2 atoms): 11 s (12×12×12 k-mesh, 5 steps) and 12 s (15×15×15 k-mesh, 3 steps) on 4 vCPUs (AMD EPYC).", "r²SCAN+rVV10 relaxation (64 atoms, 36 k-points, spin-polarised, 4 steps): 16 min on 16 vCPUs (Intel Xeon).", "r²SCAN+rVV10 single point with band energies, 3 runs (2 atoms, 9×9×9 k-mesh): from 5 s (bands at 2 k-points) to 9 s (bands at 413 k-points) on 4 vCPUs (AMD EPYC), summing to 21 s.", "r²SCAN+rVV10 single point with band energies, 2 runs (64 atoms, 54 k-points, spin-polarised): 14 min (bands at 61 k-points) and 20 min (bands at 24 k-points) on 16 vCPUs (Intel Xeon).", "r²SCAN+rVV10 single point with density of states (2 atoms, 13×13×13 k-mesh): 7 s on 4 vCPUs (AMD EPYC).", "r²SCAN+rVV10+SOC single point with density of states (2 atoms, 13×13×13 k-mesh): 27 s on 4 vCPUs (AMD EPYC).", "r²SCAN+rVV10+SOC single point with band energies (2 atoms, 13×13×13 k-mesh, bands at 7 k-points): 14 s on 4 vCPUs (AMD EPYC).", "The learned potential PET-OMat, first guess at the structure, which DFT may not use (2 atoms): 12 s on 4 vCPUs (AMD EPYC).", "r²SCAN+rVV10 single point, 17 runs (spin-polarised): from 5 s (2 atoms, 6×6×6 k-mesh) to 15 s (8 atoms, 256 k-points) on 4 vCPUs (AMD EPYC), summing to 2.4 min.", "r²SCAN+rVV10 relaxation, 4 runs (spin-polarised): from 7 s (2 atoms, 6×6×6 k-mesh, 2 steps) to 10 s (4 atoms, 96 k-points, 5 steps) on 4 vCPUs (AMD EPYC), summing to 34 s.", "r²SCAN+rVV10 relaxation (8 atoms, 75 k-points, spin-polarised, 4 steps): 6 s on 16 vCPUs (AMD EPYC).", "r²SCAN+rVV10 single point with band energies, 2 runs (8 atoms, 256 k-points, spin-polarised): 9 s (bands at 20 k-points) and 13 s (bands at 50 k-points) on 16 vCPUs (AMD EPYC).", "The learned potential PET-OMat, relaxations of the shaken end members, with the choice of their supercell (64 atoms): 29 s on 4 vCPUs (Intel Xeon).", "icet and the learned potential PET-OMat, search for a special quasirandom structure, and its relaxation to start DFT from, 2 runs (64 atoms): 21 to 28 s each on 4 vCPUs.", "HSE06 single point with band energies (64 atoms, 2 k-points, bands at 1 k-point, spin-polarised): 7.1 min on 32 vCPUs (Intel Xeon).", "Together these used 21 vCPU-hours.", "Of these, the runs added for a random alloy's supercell (methods run: a learned potential, r²SCAN+rVV10, HSE06) used 21 vCPU-hours.", "A calculation may also rest on runs that weren't added for it.", "Its runs, timed or not, include those on its pure end members."]}}